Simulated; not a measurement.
{"formula": "Tl2ZrTe3", "space_group": "P2_1/m", "property": "relaxed structure and formation energy", "method": {"name": "r²SCAN+rVV10", "program": "our DFT code", "known_error": "On compounds with a large volume per atom in our tests, it missed measured formation enthalpies by 0.06 eV per atom and volumes by 1.7% on average. Its competing phases and elements may have used any of our builds. Put on one zero, their energies agreed within 0.13 meV per atom in nine of ten, but about one magnetic run in fifty ended in another state."}, "notes": ["A learned potential took the relaxation's first steps, and DFT finished it. No distortion of lower symmetry was looked for, except any that an order of spins or orbitals brings, so the crystal may be unstable against one.", "The values with spin–orbit coupling rest on a further run, with no atom moved. All the others leave it out. In our tests on six compounds, our DFT code and VASP differed by 0.01 eV per atom on average in the coupling's effect on the formation energy.", "The hull is built from a list of measured and predicted phases of these elements, in the same method. Most of those were relaxed by a learned potential and then loosely by DFT, which in a few left the potential's cell as it was.", "In our tests the cohesive energies of 22 transition metals missed by 0.4 eV per atom on average, and a compound carries its elements' errors in proportion.", "Without spin–orbit coupling, which lowers free atoms of Tl, Pb, Bi and Po, the cohesive energy is too high.", "A label such as Tl1 counts that element's sites, in the structure's order.", "The formation energy is relative to hcp Tl, ω-Zr (lower in r²SCAN+rVV10 than its usual form) and trigonal Te.", "Our list of phases has no other structure of this formula, so none was compared.", "Its two gaps alone don't show whether spin–orbit coupling has inverted the bands."], "caution": "Some of these results are doubtful; see the notes after them.", "structure": {"cell": {"a": 8.409, "b": 4.187, "c": 11.319, "beta": 95.59}, "sites": [["Tl", "2e", 0.0688, 0.25, 0.1531], ["Tl", "2e", 0.7464, 0.25, 0.5008], ["Zr", "2e", 0.4069, 0.25, 0.8302], ["Te", "2e", 0.1152, 0.25, 0.6864], ["Te", "2e", 0.4393, 0.25, 0.2982], ["Te", "2e", 0.6994, 0.25, 0.0116]], "relaxed_in": "r²SCAN+rVV10", "before_relaxation": {"source": "a calculated one, made by putting other elements into a structure from the Materials Project or the Crystallography Open Database and relaxing it with the learned potential PET-OMat", "space_group": "P2_1/m", "cell": {"a": 8.606, "b": 4.251, "c": 11.498, "beta": 95.96}, "sites": [["Tl", "2e", 0.0688, 0.25, 0.1541], ["Tl", "2e", 0.7453, 0.25, 0.4946], ["Zr", "2e", 0.407, 0.25, 0.8314], ["Te", "2e", 0.1198, 0.25, 0.6887], ["Te", "2e", 0.4433, 0.25, 0.2933], ["Te", "2e", 0.6958, 0.25, 0.0124]]}}, "values": {"formation_energy_eV_per_atom": -0.715, "energy_above_hull_meV_per_atom": 0, "cohesive_energy_eV_per_atom": 3.75, "band_gap_eV": 0.12, "gap_is_direct": false, "least_direct_gap_eV": 0.26, "density_g_per_cm3": 7.39, "volume_Å3_per_atom": 33.05, "magnetic_order": "none", "formation_energy_with_spin_orbit_eV_per_atom": -0.671, "band_gap_with_spin_orbit_eV": 0.08, "least_direct_gap_with_spin_orbit_eV": 0.23, "dimensions_of_bonding": 3, "is_polar": false, "nearest_neighbours_Å": {"Zr–Te": 2.81, "Tl–Te": 3.26}, "neighbours": {"Tl1": "6 Te at 3.26 to 3.52 Å [TlTe₆ octahedron, angles 73 to 106°]", "Tl2": "6 Te at 3.27 to 3.57 Å [TlTe₆ octahedron, angles 72 to 104°]", "Zr": "6 Te at 2.81 to 3.05 Å [ZrTe₆ octahedron, angles 82 to 97°]", "Te1": "1 Zr at 2.81 Å and 5 Tl (2 at 3.26, 2 at 3.27 and 1 at 3.57 Å)", "Te2": "2 Zr at 2.92 Å (92° apart) and 4 Tl (1 at 3.28, 1 at 3.38 and 2 at 3.56 Å)", "Te3": "3 Zr (2 at 2.95 and 1 at 3.05 Å) and 3 Tl (1 at 3.35 and 2 at 3.52 Å)"}, "lowest_mixture_of_other_formulas": [{"formula": "Tl4ZrTe4", "space_group": "R-3", "share_of_atoms": 0.75, "formation_energy_eV_per_atom": -0.594, "structure_is_by_analogy": true}, {"formula": "ZrTe2", "space_group": "P-3m1", "share_of_atoms": 0.25, "formation_energy_eV_per_atom": -1.057, "structure_is_from": "the Materials Project"}], "energy_above_that_mixture_meV_per_atom": -5}, "notes_on_the_results": {"notes": ["With a gap as narrow as this crystal's, r²SCAN+rVV10 can put the wrong valley lowest, as it does in Ge.", "Through its 6 Te, Tl1 shares edges with 7 Tl and 5 Zr, and corners with 3 Tl (Tl–Te–Tl 165 to 172°) and 3 Zr. Through its 6 Te, Tl2 shares edges with 9 Tl and 3 Zr, and corners with 3 Tl (Tl–Te–Tl 165 to 172°) and 3 Zr. Through its 6 Te, Zr shares edges with 8 Tl and 4 Zr, and corners with 6 Tl.", "The relaxed crystal is itself among the listed phases, one built by analogy with a form of Tl₂ZrS₃.", "No moments survive from a start with parallel spins.", "The band gap is indirect, from the zone-boundary point k = (0.5, 0, −0.5) to a point near k = (0.14, 0, 0.14). The least direct gap lies at a point near k = (0.36, 0, 0.36). Here k is in the reciprocal axes of the conventional cell.", "In r²SCAN+rVV10, a gap as narrow as this crystal's is often half the real one, or less."]}, "run_times": {"relaxation_and_ground_state": ["The learned potential PET-MAD, first guess at the structure, which DFT may not use (12 atoms): 15 s on 4 vCPUs (AMD EPYC).", "Our DFT code, r²SCAN+rVV10 single point, 5 runs (12 atoms): from 6 s (30 k-points, light settings) to 31 s (128 k-points) on 4 vCPUs, summing to 83 s.", "Our DFT code, r²SCAN+rVV10 relaxation (12 atoms, 48 k-points, 9 steps): 54 s on 4 vCPUs (Intel Xeon 6975P-C).", "Our DFT code, r²SCAN+rVV10 relaxation (12 atoms, 100 k-points, 5 steps): 10 s on 16 vCPUs (AMD EPYC).", "Our DFT code, r²SCAN+rVV10 single point with band energies, 2 runs (12 atoms, 60 k-points): 5 s (bands at 11 k-points) and 11 s (bands at 126 k-points) on 16 vCPUs (AMD EPYC).", "Our DFT code, r²SCAN+rVV10 single point with band energies (12 atoms, 60 k-points, bands at 38 k-points): 25 s on 4 vCPUs (Intel Xeon Platinum 8488C).", "Our DFT code, r²SCAN+rVV10+SOC single point with band energies (12 atoms, 30 k-points, bands at 14 k-points): 36 s on 4 vCPUs (Intel Xeon 6975P-C).", "Our DFT code, r²SCAN+rVV10+SOC single point with band energies (12 atoms, 30 k-points, with a search for the band edges over many further k-points): 15 s on 16 vCPUs (AMD EPYC).", "Together these used 25 vCPU-minutes."]}}